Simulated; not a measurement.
{"formula": "Pr7Ni2Si5", "space_group": "Pnma", "property": "orbital make-up of the electronic states", "method": {"name": "r²SCAN, with Löwdin's projections of the states", "program": "our DFT code", "known_error": "In our tests on 61 crystals, our DFT code and VASP agreed within 0.05 eV on a centre and 1 point on a share nine times in ten, but another choice of orbitals often changes a share by 10 to 60% of itself, and typically moves a centre by 0.1 eV, or by 0.3 for an early metal's d and 0.7 for a metal's p."}, "notes": ["Our DFT code projects the states on free atoms' orbitals, made orthogonal by Löwdin's method, and our own script averages over energy, so counts and shares are approximate.", "A shell's centre is the mean energy of the middle 80% of its filled states, over all its element's atoms, and its marks are the means around their 10% and 90% points. Its count includes its share of the bonds, so a formally empty shell has one too.", "Energies are from the Fermi level, and states are counted down to −12 eV, or −17 for Pr 5d and Si 3p. A shell may have gaps between its marks, so its centre is a mean and needn't be a level. Weight in a distant band can pull a mark far out, and the centre too.", "Densities of states are of both spins, and are converged to about 5%, except beside narrow peaks and in dips. Those at the Fermi level are averaged over about 0.1 eV, so beside a steep edge they take in its tail.", "The rest of the states lies in shells that aren't named, such as most elements' outer s, or in no orbital, as between the atoms. Most metals' empty p shells aren't projected on, so their neighbours' counts and shares take in part of that weight.", "The d shell of Pr is wide enough to take in part of the neighbours' states, so its weight in the filled states and at the Fermi level can be too high.", "The remaining notes are on the crystal's structure and ground state.", "Pr is calculated as trivalent, with its 4f electrons held in the core, so their moment and levels are left out. Its PAW file is pslibrary's, regenerated with an added f projector that was set by agreement with VASP."], "caution": "The crystal's structure or ground state is in some doubt; see the notes after the results.", "structure": {"cell": {"a": 23.236, "b": 4.312, "c": 13.748}, "sites": [["Pr", "4c", 0.0188, 0.25, 0.1158], ["Pr", "4c", 0.0687, 0.25, 0.5434], ["Pr", "4c", 0.2257, 0.25, 0.3954], ["Pr", "4c", 0.2349, 0.25, 0.6586], ["Pr", "4c", 0.3657, 0.25, 0.5238], ["Pr", "4c", 0.3826, 0.25, 0.2487], ["Pr", "4c", 0.397, 0.25, 0.8045], ["Ni", "4c", 0.0194, 0.25, 0.743], ["Ni", "4c", 0.2275, 0.25, 0.0281], ["Si", "4c", 0.0057, 0.25, 0.34], ["Si", "4c", 0.0731, 0.25, 0.8916], ["Si", "4c", 0.1678, 0.25, 0.1782], ["Si", "4c", 0.1792, 0.25, 0.8766], ["Si", "4c", 0.3327, 0.25, 0.0276]], "relaxed_in": "r²SCAN", "starting_structure": "a calculated one from the Materials Project"}, "values": {"filled_shells": {"Pr 5d": {"electrons_per_atom": 2.2, "centre_eV": -1.81, "lower_mark_eV": -5.6, "upper_mark_eV": -0.3}, "Ni 3d": {"electrons_per_atom": 8.8, "centre_eV": -1.94, "lower_mark_eV": -2.8, "upper_mark_eV": -0.8}, "Si 3p": {"electrons_per_atom": 3.1, "centre_eV": -2.04, "lower_mark_eV": -3.7, "upper_mark_eV": -0.6}}, "states_at_the_fermi_level_per_eV_per_atom": 0.65, "mean_states_per_eV_per_atom_in_ranges_from_the_fermi_level": {"−1.5 to 0 eV": 0.88, "−0.3 to 0 eV": 0.65, "0 to 0.3 eV": 0.7, "0 to 1.5 eV": 0.68}, "shares_at_the_fermi_level_percent": {"Pr 5d": 63, "Si 3p": 16, "Ni 3d": 11, "the rest": 10}, "states_at_the_fermi_level_per_eV_per_atom_of_its_element": {"Pr 5d": 0.82, "Ni 3d": 0.52, "Si 3p": 0.28}}, "ground_state": {"method": "r²SCAN", "program": "our DFT code", "energy_above_hull_meV_per_atom": 0, "magnetic_order_without_4f_moments": "ferromagnetic", "kind_of_order_is_decided_in_this_method": false}, "notes_on_the_results": {"notes": ["Within 1.5 eV of the Fermi level the density of states, per eV and atom and averaged over about 0.1 eV, is highest (1.22) at −0.75 eV. Within 1.5 eV of the Fermi level it is lowest (0.45) at the upper end of that range.", "The remaining notes are on the crystal's structure and ground state.", "The magnetic order is undecided, since a rougher run with opposed spins, which are slight within the atomic spheres, ended near or below parallel spins and wasn't followed up. DFT often gives a metal weak moments, outside its 4f shells, that the real one lacks, so this one's may not be real. In the real crystal, ordered 4f spins can induce such weak moments, and set their order."]}, "run_times": {"this_property": ["Our DFT code, r²SCAN single point with density of states, with its SCF unconverged (56 atoms, 72 k-points, 225-point k-mesh for the density of states, spin-polarised): 31 min on 16 vCPUs (Intel Xeon).", "Our DFT code, r²SCAN single point with density of states (56 atoms, 72 k-points, 225-point k-mesh for the density of states, spin-polarised): 69 min on 32 vCPUs (Intel Xeon).", "Together these used 45 vCPU-hours."]}}